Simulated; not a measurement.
{"formula": "DyErO2Br2", "space_group": "P4mm", "property": "band gap", "method": {"name": "HSE06, without phonons or spin–orbit coupling", "program": "our DFT code", "known_error": "In our tests on crystals other than halides to which it gave 4 to 6 eV, HSE06 missed 14 measured band gaps by 0.4 eV on average, nearly always too narrow, and 28 edges of absorption by as much, either way."}, "notes": ["Real 4f levels can lie within the gap, and absorb light below it.", "The remaining notes are on the crystal's structure and ground state.", "Dy and Er are calculated as trivalent, with their 4f electrons held in the core, so those moments and levels are left out. Their PAW files are pslibrary's, regenerated with an added f projector that was set by agreement with VASP."], "values": {"band_gap_eV": 5.56, "gap_type": "direct", "valence_top_at": "Γ", "conduction_bottom_at": "Γ", "least_direct_gap_eV": 5.56}, "structure": {"cell": {"a": 3.796, "c": 8.233}, "sites": [["Dy", "1a", 0, 0, 0], ["Er", "1b", 0.5, 0.5, 0.2726], ["O", "2c", 0.5, 0, 0.1388], ["Br", "1a", 0, 0, 0.4704], ["Br", "1b", 0.5, 0.5, 0.8035]], "relaxed_in": "r²SCAN+rVV10", "starting_structure": "a calculated one from the Open Quantum Materials Database"}, "ground_state": {"method": "r²SCAN+rVV10", "program": "our DFT code", "energy_above_hull_meV_per_atom": 1, "band_gap_eV": 4.84, "magnetic_order_without_4f_moments": "none"}, "run_times": {"this_property": ["Our DFT code, HSE06 single point with band energies (6 atoms, 75 k-points, bands at 3 k-points): 38 s on 16 vCPUs (Intel Xeon)."]}}